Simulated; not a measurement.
{"material": "amorphous SiO₂/largely crystalline HfO₂ with an oxide layer of 75% C and 25% Dy", "family": "dipole layers between amorphous silica and largely crystalline hafnia", "design": {"dopant": "Dy", "codopant": "C", "share": 75}, "added_cations_1e14_per_cm2": {"C": 5.44, "Dy": 1.81}, "method": "Learned potentials made this structure. NEP89 quenched the two films, and PET-MAD relaxed them, and then, with every mass set to 25 u, melted the middle of the stack at 5000 K, held it at 3200 K for 4.5 ps, cooled it to 1400 K in 9 ps and then to 100 K, and relaxed it. r²SCAN in our DFT code at 500 eV (PAW, Γ point, dipole correction) then relaxed it for up to 12 steps, towards 0.12 eV/Å. Atoms tagged 0 stayed where the potentials put them, and those tagged 2 moved as one body. The undoped stacks' and crystalline oxides' values were calculated beforehand in our DFT code, with the same PAW files. A threshold shift is the vacuum step of a blank, which is the same stack with a layer of HfO₂, less this stack's. The learned potential is poor for open 4f shells, so it melted Y in place of Dy, and only the DFT relaxation tells the two apart. There Dy is trivalent, with its 4f electrons held in the core, so their levels are left out of the gap. In trials with C alone, no chain of bonds joined the silica to the hafnia in 12 of 16 cells. The shift of such a cell is that of two separate faces with the oxide between them, and not of a bonded gate stack. About half of the carbon was free CO₂.", "check_against_measurements": "This method missed its check: for six elements, differences between mean shifts were 0.32 V off, where 0.25 was allowed and predicting no change gives 0.44. That supports a large change's direction, and not its size. The other quantities are unchecked. No measured shift was compared for C. Measured with Dy alone, in other stacks: about −0.25 V from a 1 nm cap, of which an unknown share reached the interface (Van Elshocht et al., Journal of Vacuum Science and Technology B 27, 209, 2009).", "limits": "There is no silicon channel, gate metal or fixed charge, and the layer was put at the interface by hand. The potentials have no explicit long-range electrostatics. PET-MAD's energies favour large dipoles more than r²SCAN's do, so it probably exaggerates differences between layers. The slab's free faces can set its gap. The melt's height is fixed by an assumed volume for each oxide, which the added thickness mostly repeats.", "note": "This is one small glass. Its step scatters from glass to glass by 0.6 to 1.2 V, depending on the layer, so only the mean of many is a prediction. A state's shares are as our DFT code divides it among the atoms, and another division would give other shares.", "caution": "Some of these results are doubtful; see the notes after them.", "zero_of_the_shifts": "The blank only adds HfO₂ to HfO₂, which should shift nothing, yet its vacuum step lies 0.26 ± 0.05 V from that of the stack with no layer, for an unknown cause. So the zero of these shifts is unsure by about that much, and those from the blank were mostly more negative than the measured ones.", "r2SCAN": {"vacuum_step_hafnia_less_silica_eV": -3.352, "slab_gap_eV": 2.719, "highest_filled_state_shares": {"Si": 0.03, "O": 0.96, "Hf": 0.0, "C": 0.0, "Dy": 0.01}, "lowest_empty_state_shares": {"Si": 0.0, "O": 0.41, "Hf": 0.58, "C": 0.0, "Dy": 0.0}, "threshold_shift_V": 1.824, "largest_force_left_eV_per_angstrom": 1.681, "dopants": {"C": {"effective_coordination_number": 2.41, "oxygen_bond_angstrom": 1.214, "share_of_its_oxygens_on_Si": 0.0, "share_of_its_oxygens_on_Hf": 0.47}, "Dy": {"effective_coordination_number": 4.66, "oxygen_bond_angstrom": 2.24, "share_of_its_oxygens_on_Si": 0.18, "share_of_its_oxygens_on_Hf": 0.64}}, "Si_O_Si_bridges": 47, "oxygens_on_one_Si": 2, "O_O_bonds": 0}, "structure_from_the_learned_potentials": {"cell_angstrom": [10.5, 10.5, 30.0], "elements": "Si O O O O O O O O O Si O Si O O Si Si Si O O O O Si O O O O O Si O O Si O O O Si Si O O O O O O O O Si O Si O O Si Si Si O Si Si Si Si O O Si O O Si O O O Si O O Si O O O Hf Hf Hf O O Hf Hf O O O O Hf O O O Hf O O Hf O O O Hf O O Hf Hf Hf O Hf O O O O Hf O Hf O O O Hf Hf O O O O Hf O Hf O Hf O O O O Hf O O O O O O O Hf O O O O Hf Hf O O C O O O C O O O O C O Dy O C Dy O O O O C C", "tags": "10111111100010110000100100100100111111000100100010111111100011001100011121121111111122221112121212122121122122222111212221212212122211211121122211111111111111111111111", "positions_angstrom": [[6.767, 4.298, 11.452], [1.604, 3.578, 8.591], [8.875, 1.6, 9.725], [3.326, 3.725, 10.641], [7.499, 5.64, 11.977], [8.151, 9.598, 9.664], [7.293, 0.497, 11.654], [6.123, 4.618, 9.981], [5.627, 9.298, 10.447], [5.848, 6.997, 8.954], [1.526, 3.075, 7.058], [8.261, 9.441, 5.327], [8.431, 1.621, 11.304], [1.726, 1.472, 6.993], [9.877, 6.795, 11.803], [0.788, 6.694, 11.009], [8.939, 3.014, 5.973], [4.393, 4.19, 7.0], [9.164, 0.213, 7.45], [5.529, 4.785, 5.942], [4.243, 10.363, 13.354], [5.599, 0.946, 6.156], [9.341, 0.075, 5.832], [1.849, 0.445, 12.365], [7.541, 5.536, 7.511], [2.897, 3.779, 6.395], [3.524, 2.326, 12.864], [0.413, 10.182, 5.571], [8.28, 0.438, 8.771], [1.964, 7.124, 12.02], [4.138, 5.215, 8.233], [7.196, 8.347, 5.959], [1.044, 5.167, 10.529], [7.639, 8.264, 11.805], [0.707, 10.424, 10.117], [0.726, 0.998, 11.352], [1.46, 9.159, 9.416], [5.5, 3.879, 12.342], [1.435, 9.415, 7.811], [3.192, 10.084, 5.922], [8.231, 4.339, 5.27], [9.776, 1.159, 12.091], [5.116, 2.912, 7.696], [6.744, 0.899, 8.485], [8.36, 6.732, 9.719], [7.1, 5.345, 5.952], [7.702, 2.66, 6.997], [7.386, 6.855, 8.455], [2.998, 9.004, 9.911], [7.171, 6.848, 5.272], [1.761, 3.762, 10.169], [4.996, 5.735, 9.532], [3.454, 0.787, 12.342], [7.857, 3.101, 11.566], [4.31, 9.948, 9.783], [8.334, 6.869, 11.346], [7.138, 9.535, 10.946], [1.708, 10.411, 6.554], [7.702, 8.119, 7.489], [9.097, 1.572, 5.181], [3.896, 3.721, 12.19], [4.171, 6.293, 10.8], [4.488, 10.1, 8.151], [6.295, 1.896, 7.294], [0.746, 7.748, 9.762], [1.05, 2.507, 10.874], [5.653, 8.899, 5.977], [4.717, 10.113, 6.542], [10.487, 3.394, 6.484], [3.963, 0.73, 10.749], [3.451, 6.511, 12.274], [4.235, 7.401, 13.304], [4.754, 5.97, 24.818], [1.055, 5.859, 21.148], [5.582, 9.612, 18.552], [6.192, 9.473, 23.292], [1.613, 1.946, 17.908], [0.637, 4.754, 14.754], [3.759, 2.525, 17.978], [3.615, 0.656, 20.998], [0.33, 7.62, 20.236], [2.258, 7.4, 19.52], [6.35, 2.615, 21.199], [6.23, 6.065, 21.22], [2.312, 5.972, 24.767], [0.942, 2.472, 23.286], [10.004, 9.472, 24.818], [5.078, 0.723, 23.0], [0.516, 8.716, 18.433], [7.353, 0.786, 20.612], [8.862, 5.992, 20.69], [10.327, 7.722, 23.004], [2.444, 9.221, 18.629], [5.079, 7.721, 23.005], [9.141, 4.125, 18.206], [10.328, 4.223, 23.002], [9.254, 9.626, 17.915], [2.312, 2.473, 24.76], [3.971, 8.937, 17.471], [8.858, 4.221, 24.395], [6.195, 2.472, 23.297], [5.022, 3.238, 19.576], [10.004, 5.972, 24.818], [7.5, 7.602, 20.644], [9.896, 6.062, 17.188], [5.078, 4.221, 23.004], [2.354, 0.72, 22.805], [9.002, 10.187, 20.79], [0.943, 5.973, 23.292], [2.312, 9.476, 24.765], [3.606, 4.22, 24.392], [7.563, 2.475, 24.774], [7.606, 4.218, 22.811], [6.685, 4.168, 19.191], [2.052, 4.151, 20.628], [7.954, 4.176, 20.683], [7.606, 0.728, 22.811], [0.972, 2.482, 21.272], [7.605, 7.722, 22.81], [4.753, 9.471, 24.816], [3.606, 0.72, 24.39], [6.004, 7.786, 19.23], [6.192, 5.971, 23.294], [5.246, 0.956, 19.661], [3.607, 7.72, 24.394], [7.563, 9.476, 24.765], [3.923, 9.316, 20.134], [2.356, 4.224, 22.806], [0.908, 9.403, 21.114], [8.857, 7.722, 24.394], [10.006, 2.471, 24.815], [10.327, 0.722, 23.0], [4.484, 3.858, 16.298], [7.484, 4.453, 15.429], [4.753, 2.47, 24.819], [3.592, 2.609, 20.933], [10.296, 0.959, 18.477], [10.49, 0.881, 20.493], [7.563, 5.973, 24.767], [1.299, 3.59, 18.892], [8.853, 2.313, 20.551], [2.355, 7.722, 22.81], [0.943, 9.472, 23.29], [8.858, 0.722, 24.395], [6.075, 9.833, 16.516], [6.499, 8.32, 14.98], [3.615, 3.167, 16.745], [2.188, 0.693, 19.525], [1.89, 0.066, 16.941], [7.485, 10.458, 18.705], [9.507, 5.095, 17.682], [3.844, 4.901, 19.927], [8.045, 8.772, 16.523], [3.21, 5.001, 12.892], [6.445, 9.468, 21.214], [1.203, 9.859, 15.988], [1.877, 9.245, 15.159], [4.241, 7.039, 20.505], [2.234, 6.239, 15.539], [1.448, 5.49, 15.124], [4.218, 8.861, 14.78], [7.063, 2.243, 15.989], [10.436, 9.881, 16.095], [8.941, 8.076, 19.311], [2.43, 2.884, 16.262], [6.891, 8.956, 15.965], [7.254, 3.351, 15.698]]}, "structure_after_r2SCAN": {"cell_angstrom": [10.5, 10.5, 30.0], "elements": "Si O O O O O O O O O Si O Si O O Si Si Si O O O O Si O O O O O Si O O Si O O O Si Si O O O O O O O O Si O Si O O Si Si Si O Si Si Si Si O O Si O O Si O O O Si O O Si O O O Hf Hf Hf O O Hf Hf O O O O Hf O O O Hf O O Hf O O O Hf O O Hf Hf Hf O Hf O O O O Hf O Hf O O O Hf Hf O O O O Hf O Hf O Hf O O O O Hf O O O O O O O Hf O O O O Hf Hf O O C O O O C O O O O C O Dy O C Dy O O O O C C", "tags": "10111111100010110000100100100100111111000100100010111111100011001100011121121111111122221112121212122121122122222111212221212212122211211121122211111111111111111111111", "positions_angstrom": [[6.768, 4.288, 11.446], [1.604, 3.578, 8.591], [8.876, 1.59, 9.738], [3.314, 3.714, 10.629], [7.495, 5.631, 11.979], [8.151, 9.593, 9.658], [7.302, 0.475, 11.665], [6.129, 4.604, 9.976], [5.615, 9.304, 10.46], [5.848, 6.997, 8.954], [1.526, 3.075, 7.058], [8.261, 9.441, 5.327], [8.432, 1.607, 11.312], [1.726, 1.472, 6.993], [9.872, 6.79, 11.807], [0.777, 6.674, 11.005], [8.939, 3.014, 5.973], [4.393, 4.19, 7.0], [9.164, 0.213, 7.45], [5.529, 4.785, 5.942], [4.291, 10.408, 13.29], [5.599, 0.946, 6.156], [9.341, 0.075, 5.832], [1.856, 0.442, 12.368], [7.541, 5.536, 7.511], [2.897, 3.779, 6.395], [3.503, 2.336, 12.839], [0.413, 10.182, 5.571], [8.28, 0.438, 8.771], [1.957, 7.109, 12.016], [4.138, 5.215, 8.233], [7.196, 8.347, 5.959], [1.019, 5.136, 10.552], [7.633, 8.259, 11.802], [0.686, 10.375, 10.136], [0.72, 0.971, 11.345], [1.46, 9.134, 9.408], [5.492, 3.882, 12.336], [1.435, 9.415, 7.811], [3.192, 10.084, 5.922], [8.231, 4.339, 5.27], [9.781, 1.153, 12.104], [5.116, 2.912, 7.696], [6.744, 0.899, 8.485], [8.359, 6.725, 9.72], [7.1, 5.345, 5.952], [7.702, 2.66, 6.997], [7.386, 6.855, 8.455], [2.996, 8.995, 9.912], [7.171, 6.848, 5.272], [1.747, 3.744, 10.168], [5.011, 5.722, 9.512], [3.457, 0.807, 12.29], [7.849, 3.084, 11.586], [4.304, 9.942, 9.771], [8.329, 6.862, 11.343], [7.136, 9.525, 10.93], [1.708, 10.411, 6.554], [7.702, 8.119, 7.489], [9.097, 1.572, 5.181], [3.89, 3.728, 12.168], [4.137, 6.266, 10.748], [4.488, 10.1, 8.151], [6.295, 1.896, 7.294], [0.76, 7.713, 9.75], [1.048, 2.472, 10.854], [5.653, 8.899, 5.977], [4.717, 10.113, 6.542], [10.487, 3.394, 6.484], [3.942, 0.746, 10.703], [3.45, 6.495, 12.22], [4.32, 7.366, 13.197], [5.195, 6.106, 24.347], [1.512, 5.984, 20.678], [5.982, 9.766, 18.108], [6.634, 9.61, 22.82], [1.967, 2.065, 17.384], [0.917, 5.063, 15.029], [4.128, 2.412, 17.595], [4.024, 0.846, 20.508], [0.724, 7.74, 19.757], [2.669, 7.572, 19.072], [6.774, 2.802, 20.709], [6.662, 6.185, 20.761], [2.753, 6.108, 24.296], [1.383, 2.609, 22.815], [10.445, 9.608, 24.347], [5.519, 0.859, 22.529], [0.889, 8.939, 18.036], [7.764, 0.943, 20.142], [9.308, 6.135, 20.267], [10.768, 7.859, 22.532], [2.823, 9.381, 18.203], [5.52, 7.858, 22.533], [9.634, 4.38, 18.004], [10.769, 4.359, 22.531], [9.61, 9.755, 17.48], [2.753, 2.609, 24.288], [4.355, 9.104, 17.053], [9.299, 4.357, 23.924], [6.636, 2.608, 22.825], [5.468, 3.455, 18.988], [10.445, 6.108, 24.346], [7.891, 7.742, 20.172], [10.927, 6.261, 17.601], [5.519, 4.357, 22.532], [2.795, 0.856, 22.333], [9.422, 10.335, 20.228], [1.384, 6.109, 22.821], [2.753, 9.612, 24.293], [4.047, 4.356, 23.921], [8.004, 2.611, 24.303], [8.047, 4.354, 22.34], [7.173, 4.351, 18.713], [2.518, 4.275, 20.154], [8.37, 4.326, 20.233], [8.047, 0.864, 22.34], [1.432, 2.611, 20.817], [8.046, 7.858, 22.339], [5.194, 9.608, 24.344], [4.047, 0.857, 23.918], [6.377, 7.937, 18.799], [6.633, 6.107, 22.822], [5.694, 1.096, 19.235], [4.048, 7.857, 23.922], [8.004, 9.612, 24.293], [4.318, 9.5, 19.685], [2.797, 4.36, 22.334], [1.324, 9.535, 20.658], [9.298, 7.858, 23.923], [10.447, 2.607, 24.344], [10.768, 0.858, 22.529], [4.95, 4.156, 16.634], [7.863, 4.415, 15.298], [5.194, 2.606, 24.347], [4.052, 2.782, 20.405], [10.669, 1.164, 17.993], [10.906, 1.043, 20.002], [8.004, 6.109, 24.295], [1.741, 3.71, 18.425], [9.274, 2.454, 20.117], [2.796, 7.858, 22.338], [1.384, 9.608, 22.819], [9.299, 0.858, 23.923], [6.509, 9.842, 16.073], [6.817, 8.087, 14.788], [4.07, 3.319, 16.615], [2.548, 0.86, 19.049], [2.244, 0.22, 16.423], [7.871, 10.613, 18.235], [10.29, 5.305, 17.779], [4.286, 5.081, 19.485], [8.434, 8.726, 16.183], [3.201, 5.002, 12.88], [6.886, 9.602, 20.752], [1.511, 9.865, 15.619], [2.144, 9.014, 15.001], [4.636, 7.214, 20.058], [2.785, 6.292, 15.631], [1.868, 5.669, 15.299], [4.551, 8.833, 14.601], [7.145, 2.438, 16.3], [10.749, 10.014, 15.686], [9.319, 8.178, 18.845], [3.027, 3.186, 15.919], [7.267, 8.844, 15.635], [7.493, 3.438, 15.795]]}, "notes_on_the_results": {"known_limit": "Where our DFT code holds a lanthanide's 4f shell in the core, it uses pslibrary's PAW files with an added f projector. That projector was set by agreement with VASP, so a repeat in VASP isn't wholly independent. "}, "run_times": ["melt and quench of 2 cells with the learned potential PET-MAD, 64 runs (167 atoms): 2,157 to 5,094 s each on 4 vCPUs (AMD EPYC, Intel Xeon).", "r²SCAN relaxation in our DFT code, 122 runs (167 atoms): 182 to 1,385 s each on 16 vCPUs (AMD EPYC, Intel Xeon).", "HSE06 single point in our DFT code, 4 runs (167 atoms): 470 to 719 s each on 16 vCPUs (AMD EPYC).", "r²SCAN relaxation in our DFT code (167 atoms): 643 s on 16 vCPUs (AMD EPYC)."]}